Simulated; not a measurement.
{"formula": "Na2Pb3PuS6", "space_group": "C2/m", "property": "effective masses", "method": {"name": "r²SCAN+rVV10 without spin–orbit coupling or phonons, as the bare bands' conductivity masses, averaged over each edge's carriers at 300 K", "program": "The DFT code and BoltzTraP2 26.3.1", "known_error": "We have no test on magnets or on bands as narrow as its electrons', whose masses depend strongly on the functional, and whose real carriers often hop as small polarons."}, "notes": ["A carrier's mass is the harmonic mean over directions.", "The distance to the next band is the least at one k-point, among the states within 0.1 eV of the edge.", "The moments are held in their order, which a real crystal may have lost at 300 K. Another order, even of nearly the same energy, can halve or double a heavy mass.", "In reality an actinide's 5f bands are much changed by spin–orbit coupling and by correlation, which are left out, so the figures for any edge that is made of them are only a rough guide.", "The remaining notes are on the crystal's structure and ground state.", "A partly filled 5f shell has several states in r²SCAN, and a calculation can end in one that is up to 0.1 eV per atom above the lowest, with another gap and another ranking of the magnetic orders.", "r²SCAN puts the filled 5f levels of plutonium too high and the empty ones too low, so the real gap may be much wider than r²SCAN's.", "With spin–orbit coupling a gap in r²SCAN+rVV10 is usually too narrow, so it needn't be nearer the real one than the gap without.", "r²SCAN+rVV10 can choose the wrong magnetic order, or give one to a crystal that really has none."], "caution": "Some of these results are doubtful; see the notes after them.", "structure": {"cell": {"a": 7.119, "b": 12.178, "c": 7.123, "beta": 108.63}, "sites": [["Na", "4g", 0, 0.167, 0], ["Pb", "2c", 0, 0, 0.5], ["Pb", "4h", 0, 0.333, 0.5], ["Pu", "2b", 0, 0.5, 0], ["S", "4i", 0.2682, 0, 0.2451], ["S", "8j", 0.234, 0.3449, 0.2278]], "relaxed_in": "r²SCAN+rVV10", "starting_structure": "a calculated one from the Alexandria database"}, "values": {"electron_mass_mₑ": 12, "electron_masses_by_direction_mₑ": {"at 14° from [101]": 6.4, "along b": 16, "at 14° from [10−1]": 30}, "electron_density_of_states_mass_mₑ": 9.6, "effective_density_of_conduction_states_at_300_K_per_cm3": 7.4e+20, "distance_to_the_next_conduction_band_of_its_spin_eV": 0.16, "hole_mass_mₑ": 0.85, "hole_masses_by_direction_mₑ": {"at 5° from [101]": 0.42, "at 5° from [10−1]": 1.3, "along b": 2.8}, "hole_density_of_states_mass_mₑ": 1.4, "effective_density_of_valence_states_at_300_K_per_cm3": 4e+19, "distance_to_the_next_valence_band_of_its_spin_eV": 0.17}, "ground_state": {"method": "r²SCAN+rVV10", "program": "dft", "energy_above_hull_meV_per_atom": 10, "magnetic_order": "antiferromagnetic"}, "notes_on_the_results": {"notes": ["The gap of these bands, 0.58 eV, is well under HSE06's, 1.24, so their edges may be other states than the real ones, or have other shapes.", "The magnetic cell is twice as large as the crystal's primitive cell. That folds the bands, so the next band can be the same one, brought from another wavevector.", "The remaining notes are on the crystal's structure and ground state.", "The ground state's moments on plutonium are the spins alone, without the orbital moments that spin–orbit coupling brings. The real moments on plutonium, and their order, may be quite different, or they may vanish."]}, "run_times": {"this_property": ["r²SCAN+rVV10 single point with band energies, 6 runs (24 atoms, 80 k-points, spin-polarised): from 81 s (bands at 30 k-points) to 6.7 min (bands at 320 k-points) on 16 vCPUs, summing to 26 min.", "BoltzTraP2, band interpolation and Boltzmann transport (24 atoms, 12 bands, 648 irreducible k-points): 16 s on 4 vCPUs (Intel Xeon).", "Together these used 6.8 vCPU-hours."]}}